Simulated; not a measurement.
{"formula": "LaYPd6", "space_group": "P4/mmm", "property": "plasma frequency and Fermi velocity", "method": {"name": "r²SCAN", "program": "The DFT code and BoltzTraP2 26.3.1", "known_error": "In our tests on 28 metals, its plasma frequencies missed the measured ones by 13% in the median and were mostly too high, most of all in the magnets Fe and FeSn, at 1.7 and 2.6 times the measured."}, "notes": ["BoltzTraP2 interpolated the bands from 147 irreducible k-points. The sums over the Fermi surface are at 300 K, without spin–orbit coupling. The plasma frequency is Drude's, unscreened. All electrons are taken to have one mean free path λ, which isn't calculated. Correlations that make electrons heavier are left out."], "values": {"plasma_frequency_eV": 4.22, "rms_fermi_velocity_1e5_m_per_s": 6.93, "resistivity_times_mean_free_path_1e-16_ohm_m2": 19.8, "lowest_plasma_frequency_eV": 4.14, "highest_plasma_frequency_eV": 4.38, "resistivity_times_mean_free_path_along_best_axis_1e-16_ohm_m2": 19.4, "resistivity_times_mean_free_path_along_worst_axis_1e-16_ohm_m2": 20.4}, "structure": {"cell": {"a": 4.155, "c": 8.27}, "sites": [["La", "1a", 0, 0, 0], ["Y", "1b", 0, 0, 0.5], ["Pd", "1c", 0.5, 0.5, 0], ["Pd", "1d", 0.5, 0.5, 0.5], ["Pd", "4i", 0, 0.5, 0.257]], "relaxed_in": "r²SCAN", "starting_structure": "a calculated one from the Alexandria database"}, "ground_state": {"method": "r²SCAN", "program": "dft", "energy_above_hull_meV_per_atom": 1, "magnetic_order": "none"}, "notes_on_the_results": {"notes": ["The plasma frequency is 4.14 eV in the ab plane and 4.38 along c, with a root mean square of 4.22. On their own k-mesh, these sums have 0.25 states per eV and atom at the Fermi level.", "The resistivity times λ is 19.4 × 10⁻¹⁶ Ω m² in the ab plane and 20.4 along c, with a harmonic mean of 19.8."]}, "run_times": {"this_property": ["r²SCAN single point with band energies, 2 runs (8 atoms, 294 k-points): 17 s (bands at 65 k-points) and 18 s (bands at 147 k-points) on 4 vCPUs (AMD EPYC).", "r²SCAN single point with band energies (8 atoms, 294 k-points, bands at 320 k-points): 14 s on 16 vCPUs (AMD EPYC).", "BoltzTraP2, band interpolation and Boltzmann transport, 2 runs (8 atoms, 5 bands): 10 s (65 irreducible k-points) and 10 s (147 irreducible k-points) on 4 vCPUs (AMD EPYC).", "Together these used 7.4 vCPU-minutes."]}}